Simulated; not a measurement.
{"formula": "C16H20Cl2CuN8O6", "space_group": "P-1", "property": "relaxed structure and formation energy", "method": {"name": "r²SCAN+rVV10", "program": "dft", "known_error": "On molecular and organic crystals with hydrogen in our tests, none with a Hubbard U, it put 14 formation energies 0.1 eV per atom below their measured enthalpies, and made volumes 5% too small, on average. Its competing phases and elements may have used any of our builds. Put on one zero, their energies agreed within 0.13 meV per atom in nine of ten, but about one magnetic run in fifty ended in another state."}, "notes": ["The hull is built from a list of measured and predicted phases of these elements, in the same method. Most of those were relaxed by a learned potential and then loosely by DFT, which in a few left the potential's cell as it was.", "In our tests the cohesive energies of 22 transition metals missed by 0.4 eV per atom on average, and a compound carries its elements' errors in proportion.", "The formation energy leaves out zero-point energy, which matters with so much hydrogen.", "The cohesive energy is relative to free atoms, and not to free molecules.", "An organic compound can lie far above the hull and still keep, since its bonds change only over high barriers.", "The groups are judged by their atoms' distances, and leave out bonds to metals.", "A label such as C1 counts that element's sites, in the structure's order.", "The formation energy is relative to fcc Cu, graphite, O₂ molecules, N₂ molecules, H₂ molecules and Cl₂ molecules.", "Our list of phases has no other structure of this formula, so none was compared.", "r²SCAN binds monovalent Cu in oxides too weakly against divalent Cu and the metal, by about 0.1 eV for each Cu atom in our test against measurement. So it makes Cu₂O unstable against CuO and Cu, though the real one is stable. r²SCAN binds monovalent Cu in halides too weakly against divalent Cu and the metal, by 0.3 to 0.5 eV for each Cu atom in our tests against measurement. So it makes the real CuCl, CuBr and CuI unstable, and halides with less Cu too stable.", "Without a U, the gap in r²SCAN+rVV10 of a compound with moments on an open d shell can be several times too narrow.", "r²SCAN+rVV10 can choose the wrong magnetic order, or give one to a crystal that really has none."], "caution": "Some of these results are doubtful; see the notes after them.", "structure": {"cell": {"a": 7.579, "b": 7.993, "c": 9.847, "alpha": 98.8, "beta": 103.18, "gamma": 118.6}, "sites": [["Cu", "1a", 0, 0, 0], ["C", "2i", 0.1068, 0.2625, 0.4947], ["C", "2i", 0.203, 0.6715, 0.2974], ["C", "2i", 0.2382, 0.3926, 0.2183], ["C", "2i", 0.3742, 0.3111, 0.2276], ["C", "2i", 0.379, 0.84, 0.7506], ["C", "2i", 0.411, 0.0483, 0.1485], ["C", "2i", 0.4143, 0.579, 0.6753], ["C", "2i", 0.4504, 0.2977, 0.6], ["O", "2i", 0.05, 0.2973, 0.1369], ["O", "2i", 0.3554, 0.6356, 0.0063], ["O", "2i", 0.3706, 0.1245, 0.5294], ["N", "2i", 0.2906, 0.1264, 0.1405], ["N", "2i", 0.2915, 0.6566, 0.6635], ["N", "2i", 0.3325, 0.3883, 0.5898], ["N", "2i", 0.3344, 0.5836, 0.3091], ["H", "2i", 0.011, 0.1724, 0.5529], ["H", "2i", 0.052, 0.3589, 0.464], ["H", "2i", 0.0929, 0.1625, 0.3991], ["H", "2i", 0.0617, 0.5785, 0.3235], ["H", "2i", 0.1509, 0.6705, 0.1846], ["H", "2i", 0.2763, 0.4936, 0.9537], ["H", "2i", 0.2805, 0.9043, 0.7433], ["H", "2i", 0.2973, 0.8222, 0.3731], ["H", "2i", 0.3432, 0.8993, 0.0762], ["H", "2i", 0.5041, 0.6754, 0.0481], ["Cl", "2i", 0.1452, 0.1682, 0.8389]], "relaxed_in": "r²SCAN+rVV10", "before_relaxation": {"source": "a measured one from the Crystallography Open Database", "space_group": "P-1", "cell": {"a": 7.783, "b": 8.075, "c": 10.252, "alpha": 99.33, "beta": 103.78, "gamma": 118.47}, "sites": [["Cu", "1a", 0, 0, 0], ["C", "2i", 0.1086, 0.2657, 0.5014], ["C", "2i", 0.2172, 0.6769, 0.3077], ["C", "2i", 0.2456, 0.3956, 0.2191], ["C", "2i", 0.3773, 0.3131, 0.2254], ["C", "2i", 0.3835, 0.8377, 0.76], ["C", "2i", 0.411, 0.0533, 0.1435], ["C", "2i", 0.4152, 0.5791, 0.6813], ["C", "2i", 0.4456, 0.2995, 0.5988], ["O", "2i", 0.0627, 0.3038, 0.14], ["O", "2i", 0.3639, 0.6367, 0.0157], ["O", "2i", 0.3683, 0.1303, 0.5265], ["N", "2i", 0.2925, 0.1291, 0.1379], ["N", "2i", 0.2945, 0.6546, 0.6732], ["N", "2i", 0.3326, 0.3904, 0.5935], ["N", "2i", 0.3427, 0.5848, 0.3109], ["H", "2i", 0.0277, 0.1956, 0.5536], ["H", "2i", 0.0625, 0.3487, 0.4706], ["H", "2i", 0.0899, 0.1717, 0.4203], ["H", "2i", 0.1063, 0.6059, 0.3409], ["H", "2i", 0.1582, 0.6712, 0.2123], ["H", "2i", 0.2921, 0.5096, 0.9731], ["H", "2i", 0.3046, 0.8956, 0.756], ["H", "2i", 0.3058, 0.8132, 0.3679], ["H", "2i", 0.3569, 0.9271, 0.0826], ["H", "2i", 0.4959, 0.6778, 0.0406], ["Cl", "2i", 0.1351, 0.1577, 0.8452]]}}, "values": {"formation_energy_eV_per_atom": -0.36, "energy_above_hull_meV_per_atom": 189, "cohesive_energy_eV_per_atom": 4.74, "band_gap_eV": 1.43, "gap_is_direct": true, "least_direct_gap_eV": 1.43, "density_g_per_cm3": 1.9, "volume_Å3_per_atom": 9.16, "magnetic_order": "ferromagnetic", "kind_of_order_is_decided_in_this_method": false, "net_moment_μB_per_formula_unit": 1.0, "covalent_groups_of_non_metals_per_formula_unit": {"C8H8N4O2": 2, "H2O": 2}, "dimensions_of_bonding": 0, "is_polar": false, "nearest_neighbours_Å": {"O–H": 0.97, "C–H": 1.08, "C–O": 1.22, "C–N": 1.32, "Cu–N": 1.96, "H–Cl": 2.22}, "neighbours": {"Cu": "2 N at 1.96 Å (180° apart), 2 O at 2.35 Å and 2 Cl at 2.36 Å [CuN₂O₂Cl₂ octahedron, uneven bonds, angles 79 to 101°]", "C1 and C2": "3 H at 1.08 to 1.09 Å and 1 N at 1.46 to 1.47 Å", "C3": "1 O at 1.23 Å, 1 N at 1.37 Å and 1 C at 1.45 Å", "C4": "1 N at 1.34 Å and 2 C at 1.40 and 1.45 Å", "C5 and C6": "1 H at 1.09 Å, 1 N at 1.32 Å and 1 C at 1.40 Å (N–C–C 119 to 123°)", "C7": "2 N at 1.34 and 1.37 Å and 1 C at 1.40 Å", "C8": "1 O at 1.22 Å and 2 N at 1.39 and 1.40 Å", "O1": "1 C at 1.23 Å and 1 Cu at 2.35 Å (C–O–Cu 104°)", "O2": "2 H at 0.97 Å (106° apart)", "O3": "1 C at 1.22 Å", "N1": "2 C at 1.32 and 1.34 Å (119° apart) and 1 Cu at 1.96 Å", "N2": "2 C at 1.32 and 1.34 Å (117° apart)", "N3 and N4": "3 C at 1.37 to 1.47 Å", "H1, H2, H3, H4, H5, H7, H8 and H9": "1 C at 1.08 to 1.09 Å", "H6": "1 O at 0.97 Å, facing 1 Cl at 2.27 Å (O–H···Cl 171°)", "H10": "1 O at 0.97 Å, facing 1 Cl at 2.22 Å (O–H···Cl 167°)", "Cl": "2 H at 2.22 and 2.27 Å (bonded to other atoms) and 1 Cu at 2.36 Å"}, "lowest_mixture_of_other_formulas": [{"formula": "NH4HCO3", "space_group": "Pccn", "share_of_atoms": 0.283, "formation_energy_eV_per_atom": -0.965, "structure_is_from": "the Materials Project"}, {"formula": "C", "share_of_atoms": 0.259}, {"formula": "NH4Cl", "space_group": "P-43m", "share_of_atoms": 0.226, "formation_energy_eV_per_atom": -0.706, "structure_is_from": "the Materials Project"}, {"formula": "NH4CH2O2N", "space_group": "Ibam", "share_of_atoms": 0.156, "formation_energy_eV_per_atom": -0.731, "structure_is_from": "the Materials Project"}, {"formula": "N2", "space_group": "P4_2/mnm", "share_of_atoms": 0.057, "formation_energy_eV_per_atom": -0.047, "structure_is_from": "the Materials Project"}, {"formula": "Cu", "share_of_atoms": 0.019}], "energy_above_that_mixture_meV_per_atom": 189}, "measured": ["Measured at an unlisted temperature: a = 7.783 Å, b = 8.075 Å, c = 10.252 Å, α = 99.33°, β = 103.78° and γ = 118.47° (Polyhedron, 1999; COD 1101097). The relaxed volume is 6.8% smaller. In the measured cell, the relaxed fractional coordinates put every atom but H within 0.13 Å of its measured place, and every H within 0.30 Å. A measured place of H is often rough, above all where it was found with X-rays, which hardly see H and put it too near the atom that it is bonded to."], "notes_on_the_results": {"notes": ["DFT reaches this structure both by itself and after a learned potential has taken the relaxation's first steps. No distortion of lower symmetry was looked for, except any that an order of spins or orbitals brings, so the crystal may be unstable against one.", "Its volume ends 7% smaller than in the measured structure from which it began. The calculation leaves out thermal and zero-point expansion.", "The strongest bonds, judged by their lengths, form separate CuC₁₆O₄N₈H₁₆Cl₂ and H₂O groups, and the shortest contact between those is O–H at 2.17 Å. Between atoms other than H it is C–O at 3.06 Å.", "The magnetic order is undecided, since the lowest states are too close to rank with confidence. The spins lie 7.6 Å or more apart and hardly couple, so they would be paramagnetic at all but the lowest temperatures.", "The band gap is direct, at the zone-boundary point k = (−0.5, 0.5, 0.5). Both edges of the gap belong to the minority spin. The valence bands are as high at the zone-boundary point k = (0, 0.5, 0), to within 0.01 eV. Here k is in the reciprocal axes of the conventional cell."]}, "run_times": {"relaxation_and_ground_state": ["The learned potential PET-MAD, first guess at the structure, which DFT may not use (53 atoms): 36 s on 4 vCPUs (AMD EPYC).", "r²SCAN+rVV10 single point, 17 runs: from 6 s (53 atoms, 12 k-points, light settings) to 13 s (106 atoms, 9 k-points, spin-polarised, light settings) on 16 vCPUs (AMD EPYC), summing to 2.8 min.", "r²SCAN+rVV10 relaxation, 5 runs (spin-polarised): from 22 s (53 atoms, 12 k-points, 8 steps) to 47 s (53 atoms, 96 k-points, 2 steps) on 16 vCPUs (AMD EPYC), summing to 3.2 min.", "r²SCAN+rVV10 single point with band energies, 2 runs (53 atoms, 96 k-points, spin-polarised): 66 s (bands at 44 k-points) and 68 s (bands at 90 k-points) on 16 vCPUs (AMD EPYC).", "Together these used 2.2 vCPU-hours."]}}